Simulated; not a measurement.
{"formula": "Sc8C2O", "space_group": "C2/m", "property": "orbital make-up of the electronic states", "method": {"name": "r²SCAN, with Löwdin's projections of the states", "program": "our DFT code", "known_error": "In our tests on 61 crystals, our DFT code and VASP agreed within 0.05 eV on a centre and 1 point on a share nine times in ten, but another choice of orbitals often changes a share by 10 to 60% of itself, and typically moves a centre by 0.1 eV, or by 0.3 for an early metal's d and 0.7 for a metal's p."}, "notes": ["Our DFT code projects the states on free atoms' orbitals, made orthogonal by Löwdin's method, and our own script averages over energy, so counts and shares are approximate.", "A shell's centre is the mean energy of the middle 80% of its filled states, over all its element's atoms, and its marks are the means around their 10% and 90% points. Its count includes its share of the bonds, so a formally empty shell has one too.", "What a shell has below the lowest energy that is counted, as in the 2s bands of N, O and F, is left out, so its count can be short.", "Energies are from the Fermi level, and states are counted down to −12 eV. A shell may have gaps between its marks, so its centre is a mean and needn't be a level. Weight in a distant band can pull a mark far out, and the centre too.", "Densities of states are of both spins, and are converged to about 5%, except beside narrow peaks and in dips. Those at the Fermi level are averaged over about 0.1 eV, so beside a steep edge they take in its tail.", "The rest of the states lies in shells that aren't named, such as most elements' outer s, or in no orbital, as between the atoms. Most metals' empty p shells aren't projected on, so their neighbours' counts and shares take in part of that weight.", "The d shell of Sc is wide enough to take in part of the neighbours' states, so its weight in the filled states and at the Fermi level can be too high."], "caution": "The crystal's structure or ground state is in some doubt; see the notes after the results.", "values": {"filled_shells": {"Sc 3d": {"electrons_per_atom": 1.8, "centre_eV": -1.59, "lower_mark_eV": -5.2, "upper_mark_eV": -0.3}, "C 2p": {"electrons_per_atom": 3.5, "centre_eV": -2.75, "lower_mark_eV": -3.7, "upper_mark_eV": -1.6}, "O 2p": {"electrons_per_atom": 5.0, "centre_eV": -5.95, "lower_mark_eV": -6.1, "upper_mark_eV": -4.8}}, "states_at_the_fermi_level_per_eV_per_atom": 0.43, "mean_states_per_eV_per_atom_in_ranges_from_the_fermi_level": {"−1.5 to 0 eV": 0.66, "−0.3 to 0 eV": 0.55, "0 to 0.3 eV": 0.74, "0 to 1.5 eV": 0.88}, "shares_at_the_fermi_level_percent": {"Sc 3d": 86, "C 2p": 3, "the rest": 10}, "states_at_the_fermi_level_per_eV_per_atom_of_its_element": {"Sc 3d": 0.5, "C 2p": 0.071, "O 2p": 0.018}}, "structure": {"cell": {"a": 11.241, "b": 6.651, "c": 5.616, "beta": 107.5}, "sites": [["Sc", "4i", 0.1256, 0, 0.7605], ["Sc", "4i", 0.3722, 0, 0.2651], ["Sc", "8j", 0.132, 0.2411, 0.2657], ["C", "4i", 0.2505, 0, 0.5098], ["O", "2a", 0, 0, 0]], "relaxed_in": "r²SCAN", "starting_structure": "a calculated one from the Alexandria database"}, "ground_state": {"method": "r²SCAN", "program": "our DFT code", "energy_above_hull_meV_per_atom": 91, "magnetic_order": "antiferromagnetic", "kind_of_order_is_decided_in_this_method": false}, "notes_on_the_results": {"notes": ["Within 1.5 eV of the Fermi level the density of states, per eV and atom and averaged over about 0.1 eV, is highest (1.08) at +0.35 eV. Within 1.5 eV of the Fermi level it is lowest (0.43) at the Fermi level.", "The remaining notes are on the crystal's structure and ground state.", "The magnetic order is undecided, since the lowest states are too close to rank with confidence. DFT often gives a metal weak moments that the real one lacks, so this one's may not be real."]}, "run_times": {"this_property": ["Our DFT code, r²SCAN single point with density of states (22 atoms, 7×7×7 k-mesh, 12×12×12 k-mesh for the density of states, spin-polarised): 5.0 min on 16 vCPUs (AMD EPYC)."]}}